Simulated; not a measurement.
{"formula": "Cd2NiF6", "space_group": "P4_2/mnm", "property": "altermagnetism and spin splitting", "method": {"name": "r²SCAN+U (U = 2.4 eV on Ni)", "program": "dft", "known_error": "Its classing of a given order agreed with a second analysis for all 137 antiferromagnets in our tests, so it is as sure as the calculated order and structure."}, "notes": ["These values belong to the calculated collinear order, which may well not be the real one, and another order would have others.", "In the calculated order, spins are opposed in half of the Ni–Ni pairs at 4.96 Å and in half at 6.13 Å. The real crystal's pattern can be another.", "The remaining notes are on the crystal's structure and ground state.", "In our tests on five chlorides and bromides, the gap in r²SCAN with a U was up to 1.5 eV too narrow. We have tested no fluoride, whose gap may be several eV too narrow.", "r²SCAN+U can choose the wrong magnetic order, or give one to a crystal that really has none."], "caution": "The crystal's structure or ground state is in some doubt; see the notes after the results.", "values": {"is_altermagnet": false, "largest_spin_moment_within_a_sphere_μB": 1.76, "best_other_order_less_best_altermagnet_meV_per_magnetic_atom": -0.6}, "structure": {"cell": {"a": 4.965, "c": 10.058}, "sites": [["Cd", "4e", 0, 0, 0.3342], ["Ni", "2a", 0, 0, 0], ["F", "4f", 0.2868, 0.2868, 0], ["F", "8j", 0.3136, 0.3136, 0.347]], "relaxed_in": "r²SCAN+U (U = 2.4 eV on Ni)", "starting_structure": "a calculated one from the Alexandria database"}, "ground_state": {"method": "r²SCAN+U", "program": "dft", "energy_above_hull_meV_per_atom": 41, "magnetic_order": "antiferromagnetic", "kind_of_order_is_decided_in_this_method": false}, "notes_on_the_results": {"notes": ["It isn't an altermagnet, since a translation takes one spin's atoms to the other's, which makes the two spins' bands the same at every k-point. Of the orders that were searched, the best altermagnet lies 0.6 meV per Ni higher. That compares the best order of each sort on the structure and k-points of the search's rougher runs, and so leaves out what each gains by relaxing.", "The remaining notes are on the crystal's structure and ground state.", "The magnetic order is undecided, since the lowest states are too close to rank with confidence."]}}